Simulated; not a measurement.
{"formula": "Sr2GeTe4", "space_group": "P2_1/m", "property": "refractive index and optical absorption", "method": {"name": "r²SCAN+rVV10 by independent particles, moved to HSE06's gap, without excitons, local fields, phonons or spin–orbit coupling", "program": "dft", "known_error": "In our tests on 54 crystals with direct gaps over 1.2 eV, it missed the refractive index measured below the gap by 3% on average, while Abbe numbers were about a quarter too high, and absorption near the edge was often only half the measured."}, "notes": ["If p, d or f levels of Te form a band edge, spin–orbit coupling mixes them, which can brighten a weak or forbidden transition, though not one that parity forbids, and can shrink the spread between polarisations.", "Coordinates of k are in the reciprocal axes of the conventional cell."], "caution": "Some of these results are doubtful; see the notes after them.", "structure": {"cell": {"a": 7.56, "b": 7.584, "c": 8.889, "beta": 107.17}, "sites": [["Sr", "2e", 0.2446, 0.25, 0.0644], ["Sr", "2e", 0.235, 0.25, 0.5556], ["Ge", "2e", 0.769, 0.25, 0.1909], ["Te", "2e", 0.5938, 0.25, 0.4004], ["Te", "2e", 0.5863, 0.25, 0.8956], ["Te", "4f", 0, 0.0083, 0.7506]], "relaxed_in": "r²SCAN+rVV10", "starting_structure": "a guess, made by putting other elements into a known structure and scaling its cell"}, "values": {"refractive_index_at_long_wavelengths": 2.78, "electronic_permittivity": 7.74, "refractive_index_at_589_nm": 3.19, "refractive_index_at_589_nm_by_polarisation": {"along b": 3.08, "perpendicular to the bc plane": 3.13, "along c": 3.37}, "birefringence_at_long_wavelengths": 0.093, "birefringence_at_589_nm": 0.296, "abbe_number": null, "onset_of_direct_absorption_at_1_per_μm_eV": 1.14, "onset_above_band_gap_eV": 0.3, "onset_of_direct_absorption_at_10_per_μm_eV": 2.13, "direct_absorption_at_589_nm_per_μm": 9.3, "efficiency_of_an_ideal_solar_cell_0.5_μm_thick_by_direct_absorption_percent": 20.2}, "ground_state": {"method": "r²SCAN+rVV10", "program": "dft", "energy_above_hull_meV_per_atom": 73, "magnetic_order": "none"}, "notes_on_the_results": {"notes": ["Every transition is moved up by 0.37 eV, which makes the least direct gap 1.03 eV, as in HSE06. The band gap in HSE06 is 0.84 eV, and without phonons nothing is absorbed between the two.", "The transition across r²SCAN+rVV10's least direct gap, at a point near k = (0.06, 0, 0.03), is weak: its Kane energy 2|p|²/m is 0.22 eV, as a mean over polarisations. The first transition at that point whose mean Kane energy is 1 eV or more lies 2.30 eV higher.", "Some polarisation reaches 1 per μm at 1.05 eV, and at 1.68 eV all of them do, a spread of 0.63 eV. The first polarisation lies along b and the last at 49° from a, 90° apart.", "Up to 8 eV, the mean ε₂, smoothed by 0.1 eV, has peaks of 4.3 at 2.7 eV and 13 at 5.3 eV.", "Light of 589 nm lies above the direct gap, so the index there is the real part of a complex one, which we haven't tested and which can change fast with the wavelength. The mean index doesn't rise from 656 nm to 486, where it is 3.13 and 3.07, so it has no Abbe number.", "Sunlight (AM1.5G) offers 52.4 mA/cm² above the band gap of 0.84 eV, of which a film 500 nm thick on a mirror, with no reflection at its front, absorbs 39.8 by direct transitions. With only the radiative loss of a perfect absorber with that gap, a film's efficiency would be 20.2%.", "Spin–orbit coupling, which is left out, narrows the least direct gap by 0.13 eV, and may move the onsets by as much.", "The onsets share the error of HSE06's gap. In our tests on 27 semiconductors to which it gave under 1 eV, HSE06 missed the measured gap by 0.2 eV on average.", "The remaining notes are on the crystal's structure and ground state.", "Another structure of this formula, one built by analogy with a form of Sr₂GeSe₄, in space group Ama2, lies 39 meV per atom below the crystal.", "In r²SCAN+rVV10, a gap as narrow as this crystal's is often half the real one, or less."]}, "run_times": {"this_property": ["HSE06 single point with band energies (14 atoms, 30 k-points, bands at 4 k-points): 26 s on 32 vCPUs (AMD EPYC).", "r²SCAN+rVV10 single point with independent-particle optics (14 atoms, 72 k-points, 36-point k-mesh for the optics, 201 bands, k·p interpolation between the k-points): 49 s on 16 vCPUs (AMD EPYC).", "r²SCAN+rVV10 single point with independent-particle optics (14 atoms, 72 k-points, 1 k-point for the optics, 44 empty bands): 22 s on 16 vCPUs (AMD EPYC).", "Together these used 33 vCPU-minutes."]}}